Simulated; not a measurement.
{"formula": "HoTaO4", "space_group": "C2/c", "property": "point defect", "of": {"defect": "Zr on Ho's site"}, "method": {"name": "r²SCAN supercell at one k-point, searched from several starting structures in PBEsol, relaxed in VASP, given its energies by single points in our DFT code, corrected for its size, and set against HSE06's band edges", "program": "VASP 6.6.1 for the supercells' structures, with our DFT code for their energies, our DFT code for the band edges and the permittivity, our DFT code for the search for higher spins, and pydefect 0.10.1 for the correction", "known_error": "Twenty donors' levels were 0.15 eV from measured ones on average, but the seven deeper than 0.1 eV were 0.4 off and the worst 1.4; formation energies were 0.5 eV off for Schottky and Frenkel pairs, nearly all in halides, and a like calculation of neutral oxygen vacancies was 0.8 eV off. All those tests but the oxygen vacancies' had VASP's energies for the supercells, and not our DFT code's. For those energies the cells weren't relaxed again in our DFT code, which would usually change the energies only slightly. A capture's relaxation and emission peak are more sensitive to that."}, "notes": ["Charges from +1 to −1 were calculated, in a supercell of 60 atoms whose images lie 9.8 Å apart. There, at one mean-value k-point, away from Γ, VASP relaxed eleven defect structures with PBEsol, and then, with r²SCAN, the best at each charge that the defect held. A relaxation stops, often at its first step in the second functional, once it is predicted to gain under 4 meV more in the first or 8 meV in the second, and that gain is counted. One that runs out of steps may have up to 50 meV left. The size correction (after Kumagai and Oba) uses a static permittivity of 13 to 29 by axis.", "Where Zr has a partly filled d or f shell, its levels are less sure, since r²SCAN misplaces such a shell.", "Only the nearest neighbours are listed, so longer bonds may be left out. In such a compound of Ta, HSE06's gap may be too wide as well as too narrow, and the levels' depths err with it. The edges' error also passes into the formation energies of charged states, and of those with a shallow or localised carrier.", "The remaining notes are on the crystal's structure and ground state.", "Ho is calculated as trivalent, with its 4f electrons held in the core, so their moment and levels are left out. Its PAW file is pslibrary's, regenerated with an added f projector that was set by agreement with VASP.", "The gap in r²SCAN is usually too narrow, but the 4f levels that are left out, above all Pr's and Tb's, can really lie inside a wide gap, and make the real one narrower still.", "The ground state's values with spin–orbit coupling are our DFT code's without it, plus the changes that VASP finds in r²SCAN, since our DFT code can't add it with our PAW files that hold 4f electrons in the core."], "caution": "Some of these results are doubtful; see the notes after them.", "values": {"host_band_gap_eV": 5.72, "stable_charges": [1, 0], "further_charges_may_be_stable": true, "transition_levels": [{"charges": "+1/0", "above_valence_band_eV": 4.75, "below_conduction_band_eV": 0.97, "kind": "electron localised at the defect"}], "formation_energy_with_fermi_level_at_valence_band_top_eV": {"+1": -3.9, "0": 0.85}, "formation_energy_with_fermi_level_in_mid_gap_eV": -1.04, "growth_for_these_energies": {"favours_the_defect": "most", "chemical_potentials_from_elements_at_0_K_eV": {"Zr": -2.64, "Ho": -4.28}, "in_equilibrium_with": ["solid HoTa₃O₉ from the Materials Project", "solid Ta₄O₅ (structure by analogy)", "solid ZrO₂ from the Materials Project"]}, "unpaired_electrons_outside_4f_shells": {"+1": 0, "0": 1}, "capture_of_a_carrier": {"charge_before": 0, "captures": "hole", "zero_phonon_line_eV": 4.74, "relaxation_energy_eV": 0.92, "mean_phonon_energy_meV": 77, "huang_rhys_factor": 11.9, "classical_barrier_to_nonradiative_capture_eV": 3.99, "emission_peak_if_radiative_eV": 3.83, "emission_width_at_300_K_eV": 0.66}}, "structure": {"cell": {"a": 6.963, "b": 10.901, "c": 5.048, "beta": 130.83}, "sites": [["Ho", "4e", 0, 0.1312, 0.25], ["Ta", "4e", 0, 0.6026, 0.25], ["O", "8f", 0.1587, 0.2894, 0.6604], ["O", "8f", 0.2442, 0.4687, 0.2133]], "relaxed_in": "r²SCAN", "starting_structure": "a calculated one from the Materials Project"}, "ground_state": {"method": "r²SCAN", "program": "our DFT code", "energy_above_hull_meV_per_atom": 0, "magnetic_order_without_4f_moments": "none"}, "notes_on_the_results": {"notes": ["Aligned by the mean electrostatic potential, HSE06's valence-band top lies 0.71 eV below r²SCAN's, and its conduction-band bottom 0.37 eV above r²SCAN's, whose gap is 4.64 eV with the supercell's settings. These values leave out spin–orbit coupling, which narrows the ground state's gap by 0.04 eV. The 4f electrons of Ho are held in the core, so any band edge, level or trapping that they would bring is left out. Unless it is said below, a deep level stays put while those edges move, so its depth changes by that edge's shift.", "The formation energies and levels are from single points in our DFT code with r²SCAN, at the same k-point, on the structures that VASP relaxed: the perfect cell's and the defect's at charges of +1, 0 and −1, and also as the trapped electron distorts it. The elements' energies are our DFT code's too, as the chemical potentials are. The structures, the spins, the orbitals that decide which states count and the relaxation that follows a capture are VASP's. So are r²SCAN's own gap and band edges above, and the energy by which the perfect crystal traps a carrier, which therefore compares only roughly with the energies here. Our DFT code holds the 4f electrons of Ho in the core too, with an f projector that was set by agreement with VASP.", "At the level (+1/0) the electron is localised on a single Ta (one with 6 O neighbours). Its energy is taken from the orbital that it fills, in the distorted cell with that orbital empty, since r²SCAN would spread it out, and moves with the conduction-band bottom from r²SCAN to HSE06. It isn't known whether the defect can turn negative, since no starting structure put a second electron into the first one's distortion.", "At a charge of +1, it has 8 O at 2.15 to 2.37 Å, where Ho had 8 O at 2.28 to 2.43 Å. At a charge of 0 the defect has the localised electron. 66% of its orbital is on one Ta, with 6% on one Zr nearby. The Ta's 6 bonds to O, of 1.86 to 2.38 Å, lengthen by between 0.04 and 0.08 Å.", "Where a closed shell's last filled and first empty orbitals lay close in energy and were at least partly localised, our DFT code relaxed it in r²SCAN both without spin and as a triplet. For the charge of −1, where they lay 0.55 eV apart, the triplet was then relaxed in VASP too, and there it lies 0.03 eV lower than the closed shell, and so takes its place. So the spin at −1 is unsure in r²SCAN. No state with opposed spins and no net moment was sought.", "At a charge of 0 the defect can capture a hole from the valence-band top, which frees 4.74 eV. The atoms then move, by 1.6 amu^½ Å in mass-weighted distance, and give 0.92 eV to phonons, so the emission peaks at 3.83 eV. Of that relaxation, 0.35 eV is the correction for the cell's size, mostly for the ions' polarisation beyond it. The motion and its forces are only those within the cell. By the forces that set off that motion, the phonons' mean energy is 77 meV, and so the Huang–Rhys factor is 12. That makes the band 0.63 eV wide at half its height in the cold, and 0.66 eV at 300 K. The two states' parabolas cross 4.0 eV up, which is the classical barrier to capture without light. Any error in HSE06's gap passes into these energies. Stiff modes rule the phonons' mean energy, so the Huang–Rhys factor is a lower bound. This isn't the light of a transition within Zr's own d or f shells, which wasn't calculated. The hole is taken from its band's edge, though by this method it first traps itself in this crystal, by 0.45 eV, which would lower the zero-phonon line by as much. In our tests in GaN, this method's emission peaks were 0.15 to 0.9 eV too low.", "These further numbers aren't settled. A state at a charge of −1 isn't counted, since this method can't put a further, loosely held electron on the same footing as the trapped first one. If it is counted, then by r²SCAN's own states, at +1, 0 and −1, without the trapped one, (0/−1) lies 0.43 eV below the conduction-band bottom.", "By this method an electron also traps itself in the perfect crystal, by 0.63 eV, so no more than the rest of its depth binds it to the defect.", "O₂ is taken as no richer than at 1000 K and 1 bar, and all else is at 0 K. With the Fermi level less than 3.90 eV above the valence-band top its energy is below zero, so it would form until it had pushed the Fermi level back.", "Another form of this crystal is 3 meV per atom lower, so this one may be unstable to a distortion that this supercell can't hold."]}, "run_times": {"this_property": ["Our DFT code, r²SCAN single point (12 atoms, 75 k-points): 6 s on 4 vCPUs (AMD EPYC 9R45).", "Our DFT code, r²SCAN single point, 5 runs (60 atoms, 1 k-point): from 3 s to 64 s (spin-polarised) on 16 vCPUs (Intel Xeon), summing to 2.6 min.", "Our DFT code, HSE06 single point with band energies (12 atoms, 45 k-points, bands at 4 k-points): 52 s on 16 vCPUs (Intel Xeon).", "Our DFT code, r²SCAN single point with band energies (12 atoms, 147 k-points, bands at 4 k-points): 11 s on 4 vCPUs (Intel Xeon 6975P-C).", "Our DFT code, r²SCAN DFPT Γ-point phonons, permittivity and Born charges with their ground state (12 atoms, 75 k-points, 144-point k-mesh for the field's response in a reduced basis, 672-point k-mesh for the sum of the electric susceptibility): 11 min on 4 vCPUs (Intel Xeon 6975P-C).", "pydefect, finite-size charge corrections, 21 runs: 2 to 3 s each on 4 vCPUs (AMD EPYC), summing to 53 s.", "Our DFT code, r²SCAN relaxation of a supercell's atoms, to compare its spins, 2 runs (60 atoms, 1 k-point): 2.7 min (3 steps) and 15 min (spin-polarised, 8 steps) on 4 vCPUs (Intel Xeon).", "Our DFT code, r²SCAN single point with band energies (12 atoms, 147 k-points, bands at 15 k-points): 7 s on 16 vCPUs (Intel Xeon).", "Its runs, timed or not, include those on the perfect crystal, and any on an element, but not those behind its hull of competing phases."]}}